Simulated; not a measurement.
{"formula": "SrCd2Sb2", "space_group": "P-3m1", "property": "relaxed structure and ground state", "method": {"name": "rVV10", "program": "VASP 6.6.1", "in_general": "The crystal is relaxed with density functional theory in VASP, a plane-wave PAW code, using rVV10, a nonlocal van der Waals functional, with spin. DFT starts from a learned potential's guess (PET-MAD or PET-OMat) where that lies near the starting structure, and from the starting structure too where the guess goes far. A few collinear magnetic orders are tried wherever a moment survives, and the relaxation keeps the starting symmetry unless such an order lowers it. All this is at 0 K, for perfectly ordered crystals, without zero-point energy, spin–orbit coupling or a Hubbard U. VASP gives the energies, forces and stresses, and our own optimiser moves the atoms and the cell, with the stress corrected for the finite cutoff."}, "structure": {"cell": {"a": 4.817, "c": 7.883}, "sites": [["Sr", "1a", 0, 0, 0], ["Cd", "2d", "1/3", "2/3", 0.368], ["Sb", "2d", "1/3", "2/3", 0.7529]], "relaxed_in": "rVV10", "starting_structure": "a measured one from the Crystallography Open Database", "before_relaxation": {"space_group": "P-3m1", "cell": {"a": 4.709, "c": 7.822}, "sites": [["Sr", "1a", 0, 0, 0], ["Cd", "2d", "1/3", "2/3", 0.3692], ["Sb", "2d", "1/3", "2/3", 0.7492]]}}, "values": {"volume_Å3_per_atom": 31.69, "density_g_per_cm3": 5.83, "formation_energy_eV_per_atom": -0.495, "band_gap_eV": 0.0, "magnetic_order": "none"}, "measured": ["Measured at an unlisted temperature: a = 4.709 Å and c = 7.822 Å (Zeitschrift für Naturforschung B 33, 382, 1978; COD 7221362). The relaxed volume is 5.5% larger. In the measured cell, the relaxed fractional coordinates put every atom within 0.03 Å of its measured place."], "notes_on_the_results": {"notes": ["Relaxed SrCd₂Sb₂: space group P-3m1, 5 atoms in the primitive cell, 31.69 Å³ per atom, 5.83 g/cm³", "Neighbours: Sr has 6 Sb at 3.40 Å and 6 Cd at 4.02 Å. Cd has 4 Sb (3 at 2.94 and 1 at 3.03 Å), 3 Cd at 3.47 Å and 3 Sr at 4.02 Å. Sb has 4 Cd (3 at 2.94 and 1 at 3.03 Å) and 3 Sr at 3.40 Å.", "Formation energy: −0.495 eV per atom, from fcc Sr (space group Fm-3m), hcp Cd (space group P6_3/mmc) and rhombohedral Sb (space group R-3m).", "Magnetism: no moments. No lower state came from starting with parallel spins.", "Band gap (rVV10): none, as the valence and conduction bands overlap, by at least 0.18 eV. The density of states at the Fermi level, averaged over about 0.1 eV, is 0.02 per eV per atom."]}, "run_times": {"this_calculation": ["VASP, rVV10 single point, 4 runs (5 atoms): from 23 s (196 k-points, light settings) to 2.0 min (36 k-points, spin-polarised, light settings) on 16 vCPUs (AMD EPYC), summing to 4.2 min.", "The learned potential PET-OMat, finite-difference Hessian to precondition DFT's relaxation, 2 runs (5 atoms): 9 to 10 s each on 4 vCPUs (AMD EPYC).", "VASP, rVV10 relaxation, 2 runs (5 atoms): 3.1 min (144 k-points, 3 steps) and 7.6 min (75 k-points, 4 steps) on 16 vCPUs (AMD EPYC).", "VASP, rVV10 single point with band energies (5 atoms, 320 k-points, bands at 446 k-points): 5.1 min on 16 vCPUs (AMD EPYC).", "Together these used 5.4 vCPU-hours."]}}